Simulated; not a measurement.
{"fragment": "N", "formula": "N", "face": "IrSi(011)", "about": "Part of a network of reactions for the thermal atomic layer deposition of IrSi on itself. The slab was cut from the crystal at rev-vdW-DF2's lattice (a = 5.556, b = 3.295, c = 6.265 Å), and is 7.4 Å thick, with its lowest 50% of atoms held and Si outermost. In rev-vdW-DF2 it had the lowest surface energy, by only 1 to 3%, of 38 endings of 9 low-index faces that aren't polar, each in its smallest cell, at chemical potentials midway between those of the film's equilibria with its two neighbouring solids. In rev-vdW-DF2's tests of this slab with Cl, CO and an adatom, a finer k-mesh than the energies' moved an energy of adsorption by up to 0.03 eV (1.6%), and more held layers by 0.07 eV (4.1%), where the percentages are of those energies' mean size.", "method": "Plane-wave PAW DFT. rev-vdW-DF2 made the structures and vibrations, from starts that learned potentials proposed, and r²SCAN+rVV10, optB88-vdW and RPBE are single points on those structures. optB88-vdW is close kin to rev-vdW-DF2, so their agreement shows little, and RPBE has no dispersion, so it binds large fragments too weakly. A star marks what is adsorbed. Each fragment is alone in its cell on a clean face, where a film that grows is crowded and rough. Energies are electronic, with no zero-point energy unless they say so. The slab is Ir48Si48, with its lowest 48 atoms held, in a cell of 1.57 nm² by 22.5 Å, with a dipole correction. Its k-mesh is 2×2 shifted for structures and 2×2 shifted for energies, which are extrapolated from a Gaussian smearing of 0.2 eV. Each energy had a search for lower electronic states. rev-vdW-DF2's also tested for a magnet, and the other methods have spin only where it found one. Free molecules and solids were relaxed in rev-vdW-DF2 too, in cells and meshes of their own, and each method has one cutoff for them and the slab. Atoms count as bonded within 1.22 times the sum of their covalent radii plus 0.1 Å, and hollows of different stacking aren't told apart. Wavenumbers are with the slab held still, so by the reduced mass the stretch of a bond to one of its atoms is too low, by up to about half where that atom is much the lighter.", "search": "The learned potential PET-MAD relaxed 32 starts, which were made by docking it at random sites. Another learned potential relaxed 48 more starts. DFT relaxed 3 of the proposed structures.", "known_errors": ["Against 9 binding energies of H, O and small molecules on Ru, Rh and Ir, derived from measurements, the mean absolute error was 0.33 eV (29% of the mean size) in rev-vdW-DF2, 0.49 (43%) in r²SCAN+rVV10, 0.33 (29%) in optB88-vdW and 0.29 (25%) in RPBE. In rev-vdW-DF2, all of them were too strong. RPBE's error is mostly that of NH₃ and two alkanes, which it binds too weakly or not at all. In rev-vdW-DF2, 7 differences between them of over 0.2 eV (0.61 on average) were 25% off, and 100% had the right sign. So rev-vdW-DF2 missed our pass mark (0.2 eV and 25%, with differences under 50% off and 85% right in sign). Trends between faces are barely tested. No measured case had a halogen, a precursor or a large ligand, or was on Mo or a compound.", "A random 75 early fragments were searched again, about three times as hard and from another seed. In rev-vdW-DF2 that found a state over 0.1 eV lower (3% of a mean formation energy) in 6 of them, by at most 0.8 eV. The larger ones among them had had about 50 to 65 starts on PET-MAD, where later ones have 112."], "formation_energy_eV": {"reaction": "NH3(g) → N* + 1.5 H2(g)", "rev-vdW-DF2": 1.55, "r²SCAN+rVV10": 1.72, "optB88-vdW": 1.48, "RPBE": 1.93, "range": "0.45 eV, 27% of their mean size (0.24 eV without RPBE)", "signs": "agree"}, "in_rev-vdW-DF2": {"bonded": "N to 2 Ir and 1 Si", "bonds_to_the_slab_Å": {"N1–Si(s)": [1.75], "N1–Ir(s)": [2.01, 2.03]}, "bader_charge_e": -1.28, "work_function_eV": {"clean": 4.95, "with_it": 5.0}, "d_band_centre_of_the_bonded_atoms_when_clean_eV": -2.11, "largest_move_of_a_slab_atom_Å": 0.59, "wavenumbers_cm-1": "437 453 598", "poses_and_their_eV_above_it_on_the_structures_mesh": [["N to 2 Ir and 1 Si", 0.0], ["N to 2 Ir and 2 Si", 0.24], ["N to 1 Ir and 2 Si", 0.35]], "structure_Å": "N1 0.00 0.00 0.61; Ir(s) -0.40 -1.38 -0.80; Ir(s) 1.30 1.04 -0.56; Si(s) -1.42 1.01 0.38"}, "run_times": ["a search for a fragment's poses with the learned potential PET-MAD (97 atoms): 204 s on 16 vCPUs (Intel Xeon).", "relaxations with a learned potential, and not DFT (97 atoms): 3 s on one shared H100.", "rev-vdW-DF2 relaxation of a slab, 4 runs (96 to 97 atoms): 55 to 385 s each on 16 vCPUs (AMD EPYC, Intel Xeon).", "rev-vdW-DF2 single point on a slab, with a search for lower electronic states, 3 runs (96 to 97 atoms): 24 to 721 s each on 16 vCPUs (AMD EPYC, Intel Xeon).", "r²SCAN+rVV10 single point on a slab, with a search for lower electronic states, 2 runs (96 to 97 atoms): 122 to 126 s each on 16 vCPUs (AMD EPYC).", "optB88-vdW single point on a slab, with a search for lower electronic states, 2 runs (96 to 97 atoms): 24 to 129 s each on 16 vCPUs (AMD EPYC, Intel Xeon).", "RPBE single point on a slab, with a search for lower electronic states, 2 runs (96 to 97 atoms): 22 to 27 s each on 16 vCPUs (AMD EPYC).", "rev-vdW-DF2 force constants of an adsorbate by finite differences in the DFT code (97 atoms): 354 s on 16 vCPUs (Intel Xeon)."]}